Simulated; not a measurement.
{"formula": "Ti5O8", "space_group": "P1", "property": "effective masses", "method": {"name": "r²SCAN+U without spin–orbit coupling or phonons, as the bare bands' conductivity masses, averaged over each edge's carriers at 300 K", "program": "The DFT code and BoltzTraP2 26.3.1"}, "notes": ["A carrier's mass is the harmonic mean over directions.", "The distance to the next band is the least at one k-point, among the states within 0.1 eV of the edge.", "A density-of-states mass is that of one band with both spins which would hold as many carriers.", "The moments are held in their order, which a real crystal may have lost at 300 K. Another order, even of nearly the same energy, can halve or double a heavy mass.", "The calculated cell is nearly 4 copies of a smaller one. That folds the bands, so the next band can be the same one, brought from another wavevector.", "These masses can depend strongly on the U, and with the same U two codes differed by a quarter in one of our tests. Real carriers in such a crystal may hop as small polarons, which are left out.", "The remaining notes are on the crystal's structure and ground state.", "r²SCAN+U can choose the wrong magnetic order, or give one to a crystal that really has none.", "A U can give moments to a compound with one d electron that really has none, as it does the metal SrVO₃, and VO₂, whose ions really pair."], "caution": "Some of these results are doubtful; see the notes after them.", "structure": {"cell": {"a": 5.59, "b": 9.075, "c": 9.072, "alpha": 68.39, "beta": 85.14, "gamma": 85.25}, "sites": [["Ti", "1a", 0, 0, 0], ["Ti", "1a", 0.0031, 0.2543, 0.2472], ["Ti", "1a", 0.0106, 0.7543, 0.7553], ["Ti", "1a", 0.0938, 0.1703, 0.6344], ["Ti", "1a", 0.0868, 0.8998, 0.405], ["Ti", "1a", 0.0962, 0.6464, 0.1613], ["Ti", "1a", 0.1022, 0.408, 0.8853], ["Ti", "1a", 0.5054, 0.2485, 0.7482], ["Ti", "1a", 0.5005, 0.7516, 0.251], ["Ti", "1a", 0.5008, 0.0134, 0.4935], ["Ti", "1a", 0.5001, 0.5033, 0.0054], ["Ti", "1a", 0.5867, 0.9074, 0.891], ["Ti", "1a", 0.5969, 0.1571, 0.1457], ["Ti", "1a", 0.6083, 0.4223, 0.4002], ["Ti", "1a", 0.6163, 0.6433, 0.6455], ["O", "1a", 0.1546, 0.3452, 0.7178], ["O", "1a", 0.1404, 0.8629, 0.2047], ["O", "1a", 0.1508, 0.9565, 0.5911], ["O", "1a", 0.1493, 0.4538, 0.0951], ["O", "1a", 0.288, 0.0493, 0.8402], ["O", "1a", 0.3097, 0.1089, 0.2886], ["O", "1a", 0.3085, 0.6049, 0.7992], ["O", "1a", 0.3302, 0.5402, 0.3358], ["O", "1a", 0.4342, 0.7143, 0.0454], ["O", "1a", 0.4488, 0.806, 0.4423], ["O", "1a", 0.4568, 0.2097, 0.5361], ["O", "1a", 0.4456, 0.3044, 0.9468], ["O", "1a", 0.6234, 0.4586, 0.5954], ["O", "1a", 0.6432, 0.8583, 0.7001], ["O", "1a", 0.6435, 0.9553, 0.0918], ["O", "1a", 0.6512, 0.3639, 0.1986], ["O", "1a", 0.7935, 0.6101, 0.2799], ["O", "1a", 0.8117, 0.0409, 0.3444], ["O", "1a", 0.8007, 0.1105, 0.7969], ["O", "1a", 0.8122, 0.5449, 0.8497], ["O", "1a", 0.9513, 0.7265, 0.5476], ["O", "1a", 0.934, 0.2831, 0.4443], ["O", "1a", 0.9479, 0.7981, 0.9466], ["O", "1a", 0.9525, 0.2139, 0.0418]], "relaxed_in": "r²SCAN+U (U = 1.4 eV on Ti)", "starting_structure": "a calculated one from the Materials Project"}, "values": {"electron_mass_mₑ": 16, "electron_masses_by_direction_mₑ": {"at 7° from the normal to the bc plane": 9.1, "at 9° from c": 25, "at 9° from the normal to the ac plane": 27}, "electron_density_of_states_mass_mₑ": 6.8, "effective_density_of_conduction_states_at_300_K_per_cm3": 4.4e+20, "distance_to_the_next_conduction_band_of_its_spin_eV": 0.02, "distance_to_the_conduction_bottom_of_the_other_spin_eV": 0.12, "hole_mass_mₑ": 12, "hole_masses_by_direction_mₑ": {"at 22° from [110]": 7.3, "at 25° from [1−1−1]": 13, "at 9° from [01−1]": 21}, "hole_density_of_states_mass_mₑ": 4.6, "effective_density_of_valence_states_at_300_K_per_cm3": 2.5e+20, "distance_to_the_next_valence_band_of_its_spin_eV": 0.03, "distance_to_the_valence_top_of_the_other_spin_eV": 0.22}, "ground_state": {"method": "r²SCAN+U", "program": "dft", "energy_above_hull_meV_per_atom": 30, "magnetic_order": "ferrimagnetic", "kind_of_order_is_decided_in_this_method": false}, "notes_on_the_results": {"notes": ["The gap of these bands, 0.73 eV, is well under HSE06's, 1.47, but HSE06 can overstate the gaps of such compounds, so either may be the nearer.", "The remaining notes are on the crystal's structure and ground state.", "The magnetic order is undecided, since the lowest states are too close to rank with confidence."], "on_the_method": {"known_error": "We have no test on magnets or on bands as narrow as its electrons' and holes', whose masses depend strongly on the functional and the U, and whose real carriers often hop as small polarons."}}, "run_times": {"this_property": ["r²SCAN+U single point with band energies, 4 runs (39 atoms, 96 k-points, spin-polarised): from 2.8 min (bands at 68 k-points) to 8.5 min (bands at 320 k-points) on 16 vCPUs (AMD EPYC), summing to 26 min.", "BoltzTraP2, band interpolation and Boltzmann transport (39 atoms, 24 bands, 338 irreducible k-points): 7 s on 4 vCPUs (Intel Xeon).", "Together these used 7.0 vCPU-hours."]}}